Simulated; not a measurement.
{"subject": "GaSb with Hg on 3.12% of the Ga sites (5.5×10²⁰ cm⁻³)", "series": ["Dopants on 3.12% of the Ga sites of GaSb (5.5×10²⁰ cm⁻³)", "Hg on Ga in GaSb"], "host": {"name": "GaSb", "space_group": "F-43m", "conventional_vectors_ang": {"a": [0.0, 0.0, -6.105], "b": [0.0, 6.105, 0.0], "c": [6.105, 0.0, 0.0]}, "about": "Its lattice was relaxed beforehand in our DFT code, with r²SCAN+rVV10.", "conduction_edge_at": "Γ", "valence_edge_at": "Γ"}, "cell": {"about": "One neutral dopant in a periodic cell with the undoped lattice, so the dopants form an ordered array, all of them substitutional, with no pairs, clusters or compensating defects. It doesn't show whether so much can be dissolved, or how much of it would be active in a real sample. In particular, one neutral dopant can't form a negative DX centre by taking another's electron.", "formula": "Ga31Sb32Hg", "nearest_dopants_apart_ang": 12.2, "vectors_ang": [[12.209, 0.0, 0.0], [0.0, 12.209, 0.0], [0.0, 0.0, 12.209]]}, "structure": {"method": "r²SCAN in VASP 6.6.1 (our patched build), on a k-mesh of 3×3×3, through Γ, with our own optimiser. PBEsol first relaxed 6 starts with no symmetry in a cell of 64 atoms: the dopant on its site, with its neighbours moved out or in, with a bond broken in either of two ways, and shaken. r²SCAN then relaxed the lowest few there, each with the symmetry that it nearly had, and the best once more with no symmetry and a bond stretched. A form with less symmetry is taken only if it's lower by about 0.03 eV. In r²SCAN, a dopant whose valence differs from the replaced atom's began with a moment, and unless one is given lost it, or was lower without it. A hybrid's own relaxation, which wasn't run, might trap a carrier that this leaves free.", "site": "Ga site, beside 4 Sb", "point_group": "-43m", "keeps_the_site's_symmetry": true, "dopant's_move_ang": 0.0, "bonds_ang": ["Sb 2.732", "Sb 2.732", "Sb 2.732", "Sb 2.732"], "the_replaced_atom's_bonds_ang": ["Sb 2.643", "Sb 2.643", "Sb 2.643", "Sb 2.643"], "atoms_near_the_dopant_ang": ["Hg 0.000 0.000 0.000", "Sb 1.577 -1.577 -1.577", "Sb 1.577 1.577 1.577", "Sb -1.577 -1.577 1.577", "Sb -1.577 1.577 -1.577"]}, "lattice_strain": {"method": "r²SCAN in VASP 6.6.1 (our patched build): the doped cell's stress, less the undoped cell's and corrected for the plane waves' cutoff and the forces left on its atoms, over the host's stiffness. This is the strain that would free the cell, to first order, averaged over the dopant's orientations. It includes the free carriers' own effect. The bands below are at the undoped lattice, and the gap's further change is the undoped host's under this strain, in r²SCAN.", "known_error": "Against measured lattices, for 17 dopants in Si, Ge, diamond, GaAs, GaSb and two oxides, the median error in the strain over the dopants' density was 0.25 Å³, or 9%, with every sign right, which passed our check. In those oxides, Nb's in SrTiO₃ was 1% too large, and Sn's in In₂O₃ 37% too small. It has no layered host.", "mean_linear_strain_percent": 0.151, "linear_strain_over_the_dopants'_density_ang3": 2.76, "gap's_further_change_eV": -0.035}, "bands": {"method": "Each method is a self-consistent run in VASP 6.6.1 (our patched build) on the structure above, with a Gaussian smearing of 0.08 eV and no spin–orbit coupling. Our own script unfolds its orbitals by projecting them on the host's Bloch states. A doped cell's band edge is where most of the weight of the host's edge state has gone, so the dopant's own states may lie in the gap beyond it. Where the dopant splits degenerate states, an edge or valley is the mean of those that fold onto one k-point of the cell. Changes are from the same cell with no dopant, and an edge's own shift is against the mean potential at the cores of the host's atoms beyond the dopant's neighbours. A share on an atom is that of the weight within all the atoms' spheres. Carriers count as free where over half of their orbital (or 35%, if that gives a whole number of them) lies on the host's few states nearest the edge, or nearly all on its nearest dozen, and the edge itself holds some. Two filled orbitals that share one such state evenly count as one. The plane waves reach 430 eV, with the PAW files Ga_d_GW, Hg and Sb_GW. The undoped host's Fermi surface for that many carriers comes from fine k-meshes of its primitive cell, in the same method, at 0 K, and gives the rigid bands' values. The unfolded band's shift and slope at 4 pairs of k-points then give the values with the dopant, and those with the same carriers in a uniform background in its place. Those points lie away from the array's Bragg planes, on HSE06's surface for the nearest of 0.5, 1, 2 or 3 carriers in the cell. An ordered array also slows an orbital just by mixing in the host's states that it folds nearby, as a random alloy wouldn't. So the slope is divided by that which the same mixture of up to 14 of the nearest would have in the rigid bands. The Fermi level and the edges keep the array's repulsion between those states, except among nearly level ones, whose mean is taken. The optical mass is ne²/ε₀ωp², with ωp unscreened, so a measured plasma edge lies lower by about √ε∞. It has no enhancement by phonons. None of these functionals has the carriers' dynamical screening, which narrows a real doped crystal's gap, and only the hybrid has part of their exchange. The absorption edge is the lowest vertical transition that the carriers don't block, whether or not it's allowed, with no excitons or band tails. The band that holds no carriers is taken to shift as its edge does. The array folds host states near the valence edge onto each other, and the dopant's self-consistent potential mixes them. The scattering potential is the root-mean-square matrix element between those that first become nearly level, about 0.30 eV from the edge and 0.52 Å⁻¹ apart, times the cell's volume. Where a second band is nearly level at the same wavevector, the mean includes the element with it too, which may be zero by symmetry. In the Born approximation the rate of scattering between them goes as its square. It isn't a mobility, and says nothing of scattering between other states. It's left out where the dopant mixes them strongly with further levels.", "known_error": "The masses missed our check against measured plasma energies: for 10 pairs of host and dopant, HSE06's median error was 32%, and the meta-GGAs' 19 to 34%. In HSE06, Mo in In₂O₃ got no mass, and counts as a miss. P in Ge was within 1%, Sn in In₂O₃ about 10% too light, C in GaAs 45% too heavy, and Nb in SrTiO₃ 65% too light. Two labs' masses for Al in ZnO themselves differ by a factor of 1.8. The rise of the absorption edge, or of the Fermi level over the valence edge, missed our check: for 10 donors in oxides and GaN, HSE06's was always above the measured one, by a median of 0.24 eV, or 82%, and the meta-GGAs' by 0.23 to 0.29 eV. It had the right order in 39 of the 41 pairs of one lab's samples that differ by over 0.05 eV. The gap's narrowing by carriers missed our check: for Si in β-Ga₂O₃ and Zn in GaAs, HSE06 gave only about 12% of that inferred from measurements, and the meta-GGAs about 5%. In our tests on F in ZnO and Al in Si, a cutoff of 620 eV with finer grids moved the meta-GGAs' change of gap, Fermi level and mass by at most 1%. For Al in 54 atoms of Si, a finer k-mesh moved HSE06's by 3%, 1% and under 1%. The array's shape matters. For 147 dopants in two shapes of cell, scaled to one concentration, r²SCAN's change of gap differed by a median of 0.012 eV (28% of it), and for one in ten by over 0.04 eV, or more than its own size. Between two shapes of cell, for 120 donors and acceptors in r²SCAN, the dopant's effect on the Fermi level differed by a median of 0.006 eV (2% of its depth), and for one in ten by over 0.04 eV (9%). Its effect on the mass differed by under 4% of the mass for nine in ten. ", "r²SCAN, a meta-GGA": {"k_mesh": "5×5×5, through Γ", "spin": "It was run without spin.", "outcome": "Each dopant gives 1 free hole to the host's valence band, or 5.5×10²⁰ cm⁻³.", "gap_change_eV": -0.065, "conduction_edge": {"shift_eV": 0.05, "weight_kept_percent": 97, "on_the_dopant_percent": 0.4}, "valence_edge": {"shift_eV": 0.115, "weight_kept_percent": 94, "on_the_dopant_percent": 2.5}, "next_valleys": [{"band": "conduction", "at": "L", "from_the_edge_when_undoped_eV": 0.194, "change_eV": 0.0}, {"band": "conduction", "at": "0.81 of the way from Γ to X", "from_the_edge_when_undoped_eV": 0.557, "change_eV": 0.004}], "free_holes": {"with_the_dopant": {"fermi_level_below_the_valence_edge_eV": 0.242, "fermi_level_below_the_conduction_edge_eV": 0.683, "optical_mass_in_electron_masses": 0.315, "unscreened_plasma_energy_eV": 1.55}, "undoped_in_a_uniform_background": {"gap_change_eV": 0.001, "fermi_level_below_the_valence_edge_eV": 0.253, "absorption_edge's_rise_eV": 0.461, "optical_mass_in_electron_masses": 0.314, "unscreened_plasma_energy_eV": 1.55}, "undoped_with_rigid_bands": {"fermi_level_below_the_valence_edge_eV": 0.254, "absorption_edge's_rise_eV": 0.461, "optical_mass_in_electron_masses": 0.313, "unscreened_plasma_energy_eV": 1.56, "states_at_the_fermi_level_per_eV_cm3": 3.4e+21}, "rigid_bands'_change_with_spin_orbit_coupling": {"fermi_level's_depth_eV": 0.173, "optical_mass_percent": 29}}, "band_at_the_fermi_surface": {"slope_over_the_undoped_band's": 0.99, "at_each_pair_of_k_points": [1.0, 1.0, 0.99, 0.99], "with_only_the_seven_nearest_put_down_to_the_array": 0.97, "with_the_array's_own_slowing": 0.93, "weight_kept_percent": 87, "on_the_dopant_percent": 3.1, "mostly_in_its_shell": "p", "on_the_replaced_atom_when_undoped_percent": 0.7}, "scattering_potential_for_holes_eV_ang3": 99.0}, "TASK, a meta-GGA made for band gaps": {"k_mesh": "5×5×5, through Γ", "spin": "It was run without spin.", "outcome": "Each dopant gives 1 free hole to the host's valence band, or 5.5×10²⁰ cm⁻³.", "gap_change_eV": -0.078, "conduction_edge": {"shift_eV": 0.056, "weight_kept_percent": 98, "on_the_dopant_percent": 0.4}, "valence_edge": {"shift_eV": 0.134, "weight_kept_percent": 93, "on_the_dopant_percent": 2.7}, "next_valleys": [{"band": "conduction", "at": "L", "from_the_edge_when_undoped_eV": 0.225, "change_eV": -0.001}, {"band": "conduction", "at": "0.81 of the way from Γ to X", "from_the_edge_when_undoped_eV": 0.684, "change_eV": -0.002}], "free_holes": {"with_the_dopant": {"fermi_level_below_the_valence_edge_eV": 0.257, "fermi_level_below_the_conduction_edge_eV": 1.071, "optical_mass_in_electron_masses": 0.303, "unscreened_plasma_energy_eV": 1.58}, "undoped_in_a_uniform_background": {"gap_change_eV": 0.001, "fermi_level_below_the_valence_edge_eV": 0.272, "absorption_edge's_rise_eV": 0.476, "optical_mass_in_electron_masses": 0.301, "unscreened_plasma_energy_eV": 1.59}, "undoped_with_rigid_bands": {"fermi_level_below_the_valence_edge_eV": 0.272, "absorption_edge's_rise_eV": 0.476, "optical_mass_in_electron_masses": 0.3, "unscreened_plasma_energy_eV": 1.59, "states_at_the_fermi_level_per_eV_cm3": 3.2e+21}}, "band_at_the_fermi_surface": {"slope_over_the_undoped_band's": 0.99, "at_each_pair_of_k_points": [1.0, 1.0, 0.99, 0.99], "with_only_the_seven_nearest_put_down_to_the_array": 0.96, "with_the_array's_own_slowing": 0.92, "weight_kept_percent": 86, "on_the_dopant_percent": 3.5, "mostly_in_its_shell": "p", "on_the_replaced_atom_when_undoped_percent": 0.7}, "scattering_potential_for_holes_eV_ang3": 110.0}, "LAK, a meta-GGA made for gaps and bonding": {"k_mesh": "5×5×5, through Γ", "spin": "It was run without spin.", "outcome": "Each dopant gives 1 free hole to the host's valence band, or 5.5×10²⁰ cm⁻³.", "gap_change_eV": -0.084, "conduction_edge": {"shift_eV": 0.045, "weight_kept_percent": 97, "on_the_dopant_percent": 0.4, "split_between": [{"shift_eV": 0.026, "weight_percent": 88}, {"shift_eV": 0.24, "weight_percent": 9}]}, "valence_edge": {"shift_eV": 0.129, "weight_kept_percent": 93, "on_the_dopant_percent": 2.8}, "next_valleys": [{"band": "conduction", "at": "L", "from_the_edge_when_undoped_eV": 0.126, "change_eV": 0.004}, {"band": "conduction", "at": "0.81 of the way from Γ to X", "from_the_edge_when_undoped_eV": 0.455, "change_eV": 0.011}], "free_holes": {"with_the_dopant": {"fermi_level_below_the_valence_edge_eV": 0.241, "fermi_level_below_the_conduction_edge_eV": 0.919, "optical_mass_in_electron_masses": 0.32, "unscreened_plasma_energy_eV": 1.54}, "undoped_in_a_uniform_background": {"gap_change_eV": -0.005, "fermi_level_below_the_valence_edge_eV": 0.254, "absorption_edge's_rise_eV": 0.447, "optical_mass_in_electron_masses": 0.319, "unscreened_plasma_energy_eV": 1.54}, "undoped_with_rigid_bands": {"fermi_level_below_the_valence_edge_eV": 0.255, "absorption_edge's_rise_eV": 0.453, "optical_mass_in_electron_masses": 0.318, "unscreened_plasma_energy_eV": 1.54, "states_at_the_fermi_level_per_eV_cm3": 3.4e+21}}, "band_at_the_fermi_surface": {"slope_over_the_undoped_band's": 0.99, "at_each_pair_of_k_points": [1.0, 1.0, 0.99, 0.99], "with_only_the_seven_nearest_put_down_to_the_array": 0.96, "with_the_array's_own_slowing": 0.92, "weight_kept_percent": 85, "on_the_dopant_percent": 3.6, "mostly_in_its_shell": "p", "on_the_replaced_atom_when_undoped_percent": 0.8}, "scattering_potential_for_holes_eV_ang3": 110.0}, "no_result": {"HSE06": "It wasn't run in this cell."}}, "run_times": ["PBEsol relaxation of a doped cell in VASP, 6 runs (64 atoms): 173 to 402 s each on 16 vCPUs (AMD EPYC, Intel Xeon).", "r²SCAN relaxation of a doped cell in VASP, 2 runs (64 atoms): 732 to 4,860 s each on 32 vCPUs (AMD EPYC).", "r²SCAN bands of the doped cell in VASP (64 atoms): 1,465 s on 32 vCPUs (AMD EPYC).", "r²SCAN stress of the doped cell in VASP (64 atoms): 1,754 s on 32 vCPUs (AMD EPYC).", "r²SCAN stress of the undoped cell in VASP (64 atoms): 1,330 s on 32 vCPUs (Intel Xeon).", "r²SCAN bands of the undoped cell in VASP (64 atoms): 1,388 s on 32 vCPUs (AMD EPYC).", "r²SCAN bands of the undoped cell with carriers in a uniform background in VASP (64 atoms): 1,284 s on 32 vCPUs (AMD EPYC).", "TASK bands of the doped cell in VASP (64 atoms): 2,043 s on 32 vCPUs (AMD EPYC).", "TASK bands of the undoped cell in VASP (64 atoms): 1,499 s on 32 vCPUs (AMD EPYC).", "TASK bands of the undoped cell with carriers in a uniform background in VASP (64 atoms): 1,447 s on 32 vCPUs (AMD EPYC).", "LAK bands of the doped cell in VASP (64 atoms): 1,408 s on 32 vCPUs (AMD EPYC).", "LAK bands of the undoped cell in VASP (64 atoms): 1,318 s on 32 vCPUs (Intel Xeon).", "LAK bands of the undoped cell with carriers in a uniform background in VASP (64 atoms): 1,091 s on 32 vCPUs (AMD EPYC)."]}